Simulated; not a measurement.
{"formula": "CsGeSbTe3", "space_group": "P2_1/m", "property": "Bader charges", "method": {"name": "r²SCAN+rVV10, with Bader's analysis of the density", "program": "our DFT code", "known_error": "In our tests on over 100 crystals, our DFT code's and VASP's mean charges of an element differed by 0.01 e in the median, and by about 0.3 e at most, in perchlorates, where our DFT code's match a calculation with all the electrons."}, "notes": ["A Bader charge is not an oxidation state: in a salt it's usually smaller, and in an alloy it also counts how the atoms share the space.", "Our own script averages the atoms' charges, and gives any maximum of the density on a bond between two like atoms of a non-metal or metalloid to those atoms.", "The values leave out spin–orbit coupling.", "The remaining notes are on the crystal's structure and ground state.", "Without spin–orbit coupling, a narrow gap in r²SCAN+rVV10 of a compound of Sb, Te, Hg or Tl can be too wide as well as too narrow."], "values": {"mean_charges_e": {"Cs": 0.77, "Ge": 0.32, "Sb": 0.72, "Te": -0.6}, "mean_basin_volumes_Å3": {"Cs": 39.1, "Ge": 22.1, "Sb": 24.2, "Te": 44.4}}, "structure": {"cell": {"a": 9.611, "b": 4.256, "c": 12.07, "beta": 112.88}, "sites": [["Cs", "2e", 0.05, 0.25, 0.2839], ["Ge", "2e", 0.433, 0.25, 0.5488], ["Sb", "2e", 0.5259, 0.25, 0.156], ["Te", "2e", 0.291, 0.25, 0.9079], ["Te", "2e", 0.6507, 0.25, 0.7706], ["Te", "2e", 0.7489, 0.25, 0.4255]], "relaxed_in": "r²SCAN+rVV10", "starting_structure": "a calculated one from the Alexandria database"}, "ground_state": {"method": "r²SCAN+rVV10", "program": "our DFT code", "energy_above_hull_meV_per_atom": 18, "magnetic_order": "none"}, "notes_on_the_results": {"notes": ["The basins leave out 4% of the cell, where the density is under 0.001 electrons per bohr³."]}, "run_times": {"this_property": ["Our DFT code, r²SCAN+rVV10 single point with Bader charges (12 atoms, 96 k-points): 19 s on 16 vCPUs (Intel Xeon)."]}}